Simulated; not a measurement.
{"formula": "Cu2MgSiSe2S2", "space_group": "Fmm2", "property": "point defect", "of": {"defect": "Al on Si's site"}, "method": {"name": "r²SCAN supercell at one k-point, searched from several starting structures in PBEsol, corrected for its size, and set against HSE06's band edges", "program": "VASP 6.6.1, with our DFT code for the band edges and the permittivity, and pydefect 0.10.1 for the correction", "known_error": "Twenty-four acceptors' levels were 0.26 eV from measured ones on average, and mostly too deep; formation energies were 0.5 eV off for Schottky and Frenkel pairs, nearly all in halides, and a like calculation of neutral oxygen vacancies was 0.8 eV off."}, "notes": ["Charges from +1 to −1 were calculated, in a supercell of 48 atoms whose images lie 10.2 Å apart. There, at one mean-value k-point, away from Γ, VASP relaxed eight defect structures with PBEsol, and then, with r²SCAN, the best at each charge that the defect held. A relaxation stops, often at its first step in the second functional, once it is predicted to gain under 4 meV more in the first or 8 meV in the second, and that gain is counted. One that runs out of steps may have up to 50 meV left. The size correction (after Kumagai and Oba) uses a static permittivity of 8.5 to 8.9 by axis.", "The remaining notes are on the crystal's structure and ground state.", "r²SCAN puts Cu's and Ag's filled d levels too high, so such a compound's gap is typically 0.6 to 1.1 eV too narrow, and can close."], "caution": "Some of these results are doubtful; see the notes after them.", "structure": {"cell": {"a": 7.811, "b": 7.832, "c": 10.548}, "sites": [["Cu", "8b", 0.25, 0.25, 0], ["Mg", "4a", 0, 0, 0.2234], ["Si", "4a", 0, 0, 0.7328], ["Se", "8c", 0, 0.2318, 0.864], ["S", "8d", 0.2214, 0, 0.6101]], "relaxed_in": "r²SCAN", "starting_structure": "a calculated one from the Open Quantum Materials Database"}, "values": {"host_band_gap_eV": 2.41, "stable_charges": [0, -1], "transition_levels": [{"charges": "0/-1", "above_valence_band_eV": 0.14, "below_conduction_band_eV": 2.27, "kind": "shallow acceptor"}], "formation_energy_with_fermi_level_at_valence_band_top_eV": {"0": 1.03, "-1": 1.17}, "formation_energy_with_fermi_level_in_mid_gap_eV": -0.03, "growth_for_these_energies": {"favours_the_defect": "most", "chemical_potentials_from_elements_at_0_K_eV": {"Al": -1.96, "Si": -0.66}, "in_equilibrium_with": ["the phases into which the crystal would decompose, in its place", "elemental Cu", "solid Mg₂SiS₄ from the Materials Project", "solid MgS from the Materials Project", "solid CuAlS₂ from the Materials Project"]}}, "ground_state": {"method": "r²SCAN", "program": "our DFT code", "energy_above_hull_meV_per_atom": 25, "magnetic_order": "none"}, "notes_on_the_results": {"notes": ["Aligned by the mean electrostatic potential, HSE06's valence-band top lies 0.67 eV below r²SCAN's, and its conduction-band bottom 0.07 eV above r²SCAN's, whose gap is 1.67 eV with the supercell's settings. Unless it is said below, a deep level stays put while those edges move, so its depth changes by that edge's shift.", "The level (0/−1) is shallow: no deeper state of its hole was found by a search that began in PBEsol, and a hydrogen-like model with a calculated band mass of 0.8 free-electron masses binds it by roughly 0.14 eV.", "At a charge of −1, it has 2 S at 2.25 Å and 2 Se at 2.36 Å, where Si had 2 S at 2.16 Å and 2 Se at 2.28 Å.", "These energies put the crystal 25 meV per atom above its competing phases of other formulas, which is within the functional's error, so it is taken as level with them, which narrows the chemical potentials' range or fixes them.", "With the Fermi level less than 1.23 eV below the conduction-band bottom its energy is below zero, so it would form until it had pushed the Fermi level back.", "Only the nearest neighbours are listed, so longer bonds may be left out. HSE06 often makes so wide a gap too narrow, by a few tenths of an eV or, in the widest, by over 2 eV, so levels may lie further from one edge or both than is given, and one just inside the true gap may be missed. The edges' error also passes into the formation energies of charged states, and of those with a shallow or localised carrier."]}, "run_times": {"this_property": ["Our DFT code, r²SCAN single point (8 atoms, 4×4×4 k-mesh): 8 s on 4 vCPUs (AMD EPYC).", "Our DFT code, HSE06 single point with band energies (8 atoms, 4×4×4 k-mesh, bands at 3 k-points): 46 s on 16 vCPUs (AMD EPYC).", "Our DFT code, r²SCAN single point with band energies (8 atoms, 128 k-points, bands at 4 k-points): 9 s on 4 vCPUs (AMD EPYC).", "Our DFT code, r²SCAN DFPT Γ-point phonons, permittivity and Born charges with their ground state (8 atoms, 96 k-points, further k-points of its own for the field's response): 42 s on 16 vCPUs (AMD EPYC).", "pydefect, finite-size charge corrections, 7 runs: 2 to 3 s each on 4 vCPUs (AMD EPYC), summing to 18 s.", "Its runs, timed or not, include those on the perfect crystal, and any on an element, but not those behind its hull of competing phases."]}}